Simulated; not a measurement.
{"material": "amorphous Sb₁₅Te₅₆S₂₀Se₉", "nominal_atomic_percent": {"S": 20.0, "Sb": 15.0, "Se": 9.0, "Te": 56.0}, "how_its_cells_were_made": "A learned potential (a NEP) cooled 6 melts of about 100 atoms (starting temperature 1200 K) at 0.7 K/ps, under 0.3 GPa, and another, PET-MAD, annealed them. VASP, in r²SCAN+rVV10 without spin, then relaxed each glass's atoms and volume at 0 K. The melts were cooled under a load, which was chosen to bring six trial glasses near their measured densities. So fast a quench leaves more disorder than a real glass has, and the composition may really crystallise or unmix.", "cells": 6, "density": {"method": "The volume that VASP's r²SCAN+rVV10 gave after the learned potential's quench.", "known_error": "It was about 4% under the measured density in 32 chalcogenide glasses and films.", "g_per_cm3": 5.22}, "thermal_conductivity": {"method": "Calculated by the harmonic theory of Allen and Feldman, in r²SCAN+rVV10 without spin, by our plane-wave PAW DFT code. That relaxed each cell's atoms again at its volume, to 0.003 eV/Å, and found its force constants by perturbation theory, at 300 eV and Γ. They were interpolated to 4×4×4 wavevectors, with the long-ranged forces of the Born charges. Those forces are left out in cells 1, 2, 4, 5 and 6, where the filled and empty levels at that k-point, which may be a defect's, lie within 0.5 eV, and the levels there are smeared by 0.05 eV. A mode's diffusivity sums its couplings to the others by the heat flux, and we gave that sum's delta function a Gaussian's standard deviation of 0.29 to 0.31 meV, which is four spacings of the lower half of the modes. The modes have Bose–Einstein statistics, and the structure is frozen at every temperature. Anharmonicity, the long free paths of sound waves, any electrons' heat and a film's interfaces are left out.", "known_error": "It usually reads low, and it failed its check on changes. For about 35 chalcogenide glasses and films at room temperature, it gave a median of about 0.75 of the measured value, and 0.6 to 1.15 for eight in ten. Most bulk selenides read about 0.7, as did Ge₂Sb₂Te₅, the best-measured film, while one laboratory's films and two Te-rich glasses mostly read high. It followed the changes among bulk Ge–Ga–Se glasses, but among like tellurides it did worse than assuming none. Other temperatures are unchecked, and many such glasses soften or crystallise below 600 K.", "numerical_tests": "In tests on about ten chalcogenide cells, another k-point moved the value at 300 K by up to 4%, and the recommended 500 eV by about 1% at most. Leaving out the Born charges' forces lowered it by 2 to 6%. VASP's force constants, with our own sum, gave 7% more in one cell. Twice the atoms moved GeSe₂'s by −1 ± 3%.", "cautions": ["Some of these results are doubtful; see the notes after them."], "at_300_k_w_per_m_k": 0.143, "its_standard_error_over_the_cells": 0.003, "by_cell_at_300_k_w_per_m_k": {"1": 0.132, "2": 0.15, "3": 0.135, "4": 0.145, "5": 0.147, "6": 0.151}, "thermal_diffusivity_at_300_k_mm2_per_s": 0.118, "by_temperature_w_per_m_k": {"100 K": 0.135, "150 K": 0.14, "200 K": 0.142, "250 K": 0.143, "300 K": 0.143, "400 K": 0.144, "500 K": 0.144, "600 K": 0.144}, "notes_on_the_results": {"cautions": ["In cells 1, 3 and 6, some interpolated modes away from Γ are imaginary, and are left out."]}}, "minimum_thermal_conductivity": {"method": "Cahill and Pohl's formula, for comparison, with the speeds of sound from Voigt's averages of VASP's r²SCAN+rVV10 elastic constants. For those a learned potential proposed how the ions follow a strain.", "known_error": "It reads high. For about 35 chalcogenides, the value at 300 K was a median 1.3 times the measured one, and 1.1 to 2.1 for eight in ten. Such cells' Young's moduli average about 14% under the measured ones, so the speeds are probably a little low.", "longitudinal_and_transverse_speeds_km_per_s": [2.22, 1.2], "at_300_k_w_per_m_k": 0.25, "at_high_temperature_w_per_m_k": 0.25}, "thermodynamics": {"method": "Our harmonic sums over the same r²SCAN+rVV10 modes of our DFT code, at constant volume.", "known_error": "They weren't checked against measurements. They leave out anharmonicity, expansion, the glass transition and the configurational entropy.", "heat_capacity_j_per_g_k": {"100 K": 0.187, "150 K": 0.211, "200 K": 0.223, "250 K": 0.229, "300 K": 0.232, "400 K": 0.236, "500 K": 0.238, "600 K": 0.239}, "vibrational_entropy_at_300_k_j_per_k_and_mole_of_atoms": 46.8, "zero_point_energy_mev_per_atom": 21.6}, "vibrations": {"method": "Our sums over the same harmonic r²SCAN+rVV10 modes and Allen–Feldman diffusivities of our DFT code, with the cells pooled. A participation ratio is 1 where all atoms share a mode's energy equally.", "known_error": "They weren't checked against measurements. In four cells of various glasses, VASP's wavenumbers agreed within about 5 cm⁻¹ (root mean square). So small a cell describes the lowest band poorly, and overstates a localised mode's participation ratio.", "columns": ["per cent of the modes", "their mean diffusivity in mm²/s", "per cent of the conductivity at 300 K", "their mean participation ratio at Γ", "per cent of the infrared intensity at Γ, by the Born charges of cell 3"], "by_wavenumber_per_cm": {"0 to 20": [3.7, 0.481, 15.6, 0.39, 0.7], "20 to 40": [12.2, 0.274, 29.2, 0.45, 2.4], "40 to 60": [15.1, 0.182, 24.0, 0.43, 4.9], "60 to 80": [13.2, 0.122, 14.1, 0.39, 3.9], "80 to 100": [9.2, 0.079, 6.3, 0.28, 6.9], "100 to 120": [7.0, 0.053, 3.2, 0.21, 8.5], "120 to 140": [7.1, 0.046, 2.8, 0.19, 8.0], "140 to 160": [8.0, 0.037, 2.4, 0.17, 6.3], "160 to 180": [7.0, 0.022, 1.3, 0.11, 5.7], "180 to 200": [2.5, 0.008, 0.2, 0.05, 4.0], "200 to 220": [2.3, 0.005, 0.1, 0.04, 2.5], "220 to 240": [0.9, 0.008, 0.1, 0.03, 5.9], "240 to 260": [1.6, 0.01, 0.1, 0.05, 7.8], "260 to 280": [2.1, 0.012, 0.2, 0.05, 11.1], "280 to 300": [2.8, 0.012, 0.2, 0.05, 10.8], "300 to 320": [2.6, 0.008, 0.2, 0.05, 8.6], "320 to 340": [2.1, 0.005, 0.1, 0.04, 2.0], "340 to 360": [0.4, 0.005, 0.0, 0.02, 0.0], "380 to 400": [0.1, 0.0, 0.0, 0.02, 0.0], "480 to 500": [0.1, 0.0, 0.0, 0.02, 0.0]}}, "run_times": ["r²SCAN+rVV10 relaxation, perturbation theory and Allen–Feldman sums in our DFT code, 5 runs (98 to 102 atoms): 863 to 3,101 s each on 16 vCPUs (AMD EPYC).", "r²SCAN+rVV10 relaxation, perturbation theory with a field and Allen–Feldman sums in our DFT code (98 atoms): 1,278 s on 16 vCPUs (AMD EPYC)."]}